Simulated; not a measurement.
{"formula": "LaNi", "space_group": "Pnma", "property": "plasma frequency and Fermi velocity", "method": {"name": "r²SCAN", "program": "The DFT code and BoltzTraP2 26.3.1", "known_error": "In our tests on 28 metals, its plasma frequencies missed the measured ones by 13% in the median and were mostly too high, most of all in the magnets Fe and FeSn, at 1.7 and 2.6 times the measured."}, "notes": ["BoltzTraP2 interpolated the bands from 208 irreducible k-points. The sums over the Fermi surface are at 300 K, without spin–orbit coupling. The plasma frequency is Drude's, unscreened. All electrons are taken to have one mean free path λ, which isn't calculated. Correlations that make electrons heavier are left out."], "structure": {"cell": {"a": 7.409, "b": 4.485, "c": 5.426}, "sites": [["La", "4c", 0.1793, 0.25, 0.1135], ["Ni", "4c", 0.0379, 0.25, 0.6107]], "relaxed_in": "r²SCAN", "starting_structure": "a calculated one from the Alexandria database"}, "values": {"plasma_frequency_eV": 2.92, "rms_fermi_velocity_1e5_m_per_s": 3.14, "resistivity_times_mean_free_path_1e-16_ohm_m2": 19.8, "lowest_plasma_frequency_eV": 2.38, "highest_plasma_frequency_eV": 3.59, "resistivity_times_mean_free_path_along_best_axis_1e-16_ohm_m2": 13.2, "resistivity_times_mean_free_path_along_worst_axis_1e-16_ohm_m2": 27.6}, "ground_state": {"method": "r²SCAN", "program": "dft", "energy_above_hull_meV_per_atom": 9, "magnetic_order": "none"}, "notes_on_the_results": {"notes": ["The plasma frequency is 3.59 eV along b, 2.65 along a and 2.38 along c, with a root mean square of 2.92. On their own k-mesh, these sums have 0.75 states per eV and atom at the Fermi level.", "The resistivity times λ is 13.2 × 10⁻¹⁶ Ω m² along b, 25.0 along a and 27.6 along c, with a harmonic mean of 19.8.", "The remaining notes are on the crystal's structure and ground state.", "The crystal lies 9 meV per atom above another structure of this formula, one from the Materials Project in space group Cmcm."]}, "run_times": {"this_property": ["r²SCAN single point with band energies (8 atoms, 240 k-points, bands at 84 k-points): 24 s on 4 vCPUs (AMD EPYC).", "r²SCAN single point with band energies, 2 runs (8 atoms, 240 k-points): 10 s (bands at 208 k-points) and 18 s (bands at 320 k-points) on 16 vCPUs (AMD EPYC).", "BoltzTraP2, band interpolation and Boltzmann transport, 2 runs (8 atoms, 6 bands): 3 s (84 irreducible k-points) and 4 s (208 irreducible k-points) on 4 vCPUs (AMD EPYC).", "Together these used 9.5 vCPU-minutes."]}}